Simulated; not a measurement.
{"formula": "LaCrTiO6", "space_group": "P-31c", "property": "infrared spectrum", "method": {"name": "r²SCAN+U (U = 1 eV on Cr and 1.4 eV on Ti), from the harmonic vibrations at Γ and the Born charges, with those charges from Berry phases, and with the electronic permittivity in HSE06", "program": "dft", "known_error": "In our tests of r²SCAN on 200 measured infrared and Raman lines of 41 crystals, half of the frequencies were within 1.6% and nine in ten within 7%, soft ones worst, but no intensity was compared with a measurement; none of those tests was on a magnet."}, "notes": ["In our tests HSE06's electronic permittivity was 5% below the measured one in MnO, and 7 to 25% below PBEsol+U's in four oxides.", "By symmetry, the optical modes are 3A1g + 8Eg, seen in Raman spectra alone; 5A2u + 9Eu, seen in infrared spectra alone; and 4A1u + 5A2g, seen in neither.", "Only a few kinds of bond are examined in naming a mode's motion, so it may also stretch others.", "The lines are at their harmonic, transverse frequencies, and a negative one is imaginary. Stability away from Γ wasn't calculated. Intensities are areas, averaged over directions and for a mole of the formula as it's written. A relative one has the largest as 100, and is null where symmetry forbids the line. Brackets give the direction of the field that is absorbed. Only the main shares of the kinetic energy are given.", "The remaining notes are on the crystal's structure and ground state.", "r²SCAN+U can choose the wrong magnetic order, or give one to a crystal that really has none."], "caution": "Some of these results are doubtful; see the notes after them.", "structure": {"cell": {"a": 5.046, "c": 10.311}, "sites": [["La", "2b", 0, 0, 0], ["Cr", "2c", "1/3", "2/3", 0.25], ["Ti", "2d", "2/3", "1/3", 0.25], ["O", "12i", 0.0126, 0.3864, 0.1468]], "relaxed_in": "r²SCAN+U (U = 1 eV on Cr and 1.4 eV on Ti)", "starting_structure": "a calculated one from the Open Quantum Materials Database"}, "values": {"infrared_active_lines": 14, "strongest_line_cm-1": null, "as_calculated_for_the_unstable_structure": {"strongest_line_cm-1": 255, "its_intensity_km_per_mol": 6814, "total_intensity_km_per_mol": 19711, "highest_polar_longitudinal_frequency_cm-1": 783, "lines": [{"frequency_cm-1": -657, "symmetry": "Eu (⊥ c)", "relative_intensity": 68, "raman_active": false, "kinetic_energy": "O 92%", "motion": "stretches Cr–O"}, {"frequency_cm-1": -417, "symmetry": "Eg", "relative_intensity": null, "raman_active": true, "kinetic_energy": "O 88%", "motion": "stretches Cr–O"}, {"frequency_cm-1": -113, "symmetry": "A2u (∥ c)", "relative_intensity": 0, "raman_active": false, "kinetic_energy": "Ti 59%, Cr 38%"}, {"frequency_cm-1": -107, "symmetry": "A2g", "relative_intensity": null, "raman_active": false, "kinetic_energy": "Ti 54%, Cr 43%"}, {"frequency_cm-1": 82, "symmetry": "Eu (⊥ c)", "relative_intensity": 0, "raman_active": false, "kinetic_energy": "La 99%"}, {"frequency_cm-1": 103, "symmetry": "Eg", "relative_intensity": null, "raman_active": true, "kinetic_energy": "O 52%, Cr 29%, Ti 18%"}, {"frequency_cm-1": 109, "symmetry": "A2u (∥ c)", "relative_intensity": 5, "raman_active": false, "kinetic_energy": "O 49%, La 44%"}, {"frequency_cm-1": 117, "symmetry": "Eu (⊥ c)", "relative_intensity": 21, "raman_active": false, "kinetic_energy": "La 51%, O 40%"}, {"frequency_cm-1": 141, "symmetry": "A2g", "relative_intensity": null, "raman_active": false, "kinetic_energy": "O 58%, Ti 26%, Cr 16%"}, {"frequency_cm-1": 166, "symmetry": "A1u", "relative_intensity": null, "raman_active": false, "kinetic_energy": "La 85%"}, {"frequency_cm-1": 176, "symmetry": "Eu (⊥ c)", "relative_intensity": 6, "raman_active": false, "kinetic_energy": "O 87%"}, {"frequency_cm-1": 211, "symmetry": "Eg", "relative_intensity": null, "raman_active": true, "kinetic_energy": "O 91%"}, {"frequency_cm-1": 246, "symmetry": "A1u", "relative_intensity": null, "raman_active": false, "kinetic_energy": "O 87%"}, {"frequency_cm-1": 255, "symmetry": "Eu (⊥ c)", "relative_intensity": 100, "raman_active": false, "kinetic_energy": "O 49%, Ti 31%, Cr 18%"}, {"frequency_cm-1": 260, "symmetry": "A2u (∥ c)", "relative_intensity": 6, "raman_active": false, "kinetic_energy": "O 73%"}, {"frequency_cm-1": 263, "symmetry": "Eg", "relative_intensity": null, "raman_active": true, "kinetic_energy": "O 58%, Ti 28%"}, {"frequency_cm-1": 284, "symmetry": "A1g", "relative_intensity": null, "raman_active": true, "kinetic_energy": "O 100%"}, {"frequency_cm-1": 302, "symmetry": "A2g", "relative_intensity": null, "raman_active": false, "kinetic_energy": "O 76%, Cr 18%"}, {"frequency_cm-1": 375, "symmetry": "Eu (⊥ c)", "relative_intensity": 34, "raman_active": false, "kinetic_energy": "O 71%, Ti 20%"}, {"frequency_cm-1": 395, "symmetry": "Eg", "relative_intensity": null, "raman_active": true, "kinetic_energy": "O 60%, Ti 25%, Cr 15%"}, {"frequency_cm-1": 418, "symmetry": "Eu (⊥ c)", "relative_intensity": 17, "raman_active": false, "kinetic_energy": "Cr 42%, O 42%, Ti 16%"}, {"frequency_cm-1": 432, "symmetry": "Eg", "relative_intensity": null, "raman_active": true, "kinetic_energy": "O 59%, Cr 33%"}, {"frequency_cm-1": 472, "symmetry": "Eu (⊥ c)", "relative_intensity": 2, "raman_active": false, "kinetic_energy": "O 99%"}, {"frequency_cm-1": 487, "symmetry": "Eg", "relative_intensity": null, "raman_active": true, "kinetic_energy": "O 99%"}, {"frequency_cm-1": 489, "symmetry": "A2g", "relative_intensity": null, "raman_active": false, "kinetic_energy": "O 99%", "motion": "stretches Ti–O and Cr–O"}, {"frequency_cm-1": 493, "symmetry": "A2u (∥ c)", "relative_intensity": 0, "raman_active": false, "kinetic_energy": "O 100%"}, {"frequency_cm-1": 570, "symmetry": "A2u (∥ c)", "relative_intensity": 28, "raman_active": false, "kinetic_energy": "O 46%, Cr 31%, Ti 22%", "motion": "stretches Cr–O and Ti–O"}, {"frequency_cm-1": 588, "symmetry": "Eu (⊥ c)", "relative_intensity": 0, "raman_active": false, "kinetic_energy": "O 92%", "motion": "stretches Ti–O"}, {"frequency_cm-1": 609, "symmetry": "Eg", "relative_intensity": null, "raman_active": true, "kinetic_energy": "O 91%", "motion": "stretches Ti–O and Cr–O"}, {"frequency_cm-1": 674, "symmetry": "A1u", "relative_intensity": null, "raman_active": false, "kinetic_energy": "O 99%", "motion": "stretches Cr–O"}, {"frequency_cm-1": 693, "symmetry": "A1g", "relative_intensity": null, "raman_active": true, "kinetic_energy": "O 100%"}, {"frequency_cm-1": 695, "symmetry": "A1u", "relative_intensity": null, "raman_active": false, "kinetic_energy": "O 100%", "motion": "stretches Ti–O"}, {"frequency_cm-1": 700, "symmetry": "A1g", "relative_intensity": null, "raman_active": true, "kinetic_energy": "O 100%"}, {"frequency_cm-1": 731, "symmetry": "A2g", "relative_intensity": null, "raman_active": false, "kinetic_energy": "O 65%, Cr 22%", "motion": "stretches Cr–O"}]}}, "ground_state": {"method": "r²SCAN+U", "program": "dft", "energy_above_hull_meV_per_atom": 115, "magnetic_order": "ferromagnetic"}, "notes_on_the_results": {"notes": ["No line or strength counts as a value, since the structure is unstable.", "The Born charges, as means over directions and each element's atoms, are 5.53 for La, 7.03 for Cr, 5.05 for Ti and −2.94 for O. A line's dipole needn't follow from the mean Born charges, since their principal values run from 4.26 to 8.41 for Cr, from 2.16 to 6.50 for Ti and from −5.19 to −0.58 for O.", "An imaginary frequency means that in r²SCAN+U the crystal would distort along that vibration. Moving the atoms along the vibration at 657i cm⁻¹ would lower the space group to Cc or C2, or further, depending on how its components are combined.", "The remaining notes are on the crystal's structure and ground state.", "In our tests on oxides of tetravalent or pentavalent Cr, so narrow a gap in r²SCAN with a U was typically a quarter of HSE06's. So it may be several times too narrow, though the only one that we could set against measurement was too wide."]}, "run_times": {"this_property": ["r²SCAN+U finite-difference Γ-point phonons with their ground state (18 atoms, 256 k-points, spin-polarised): 26 min on 16 vCPUs (Intel Xeon).", "r²SCAN+U single point with Berry-phase polarisation, 10 runs (18 atoms, 256 k-points, spin-polarised): 20 s to 4.2 min each on 16 vCPUs, summing to 26 min.", "HSE06 single point (18 atoms, 48 k-points, spin-polarised): 3.8 min on 16 vCPUs (Intel Xeon).", "HSE06 DFPT permittivity and Born charges with their ground state (18 atoms, 48 k-points, further k-points of its own for the field's response, spin-polarised): 8.7 min on 32 vCPUs (Intel Xeon).", "Together these used 19 vCPU-hours."]}}